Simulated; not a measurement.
{"material": "amorphous SiO₂/largely crystalline HfO₂ with an oxide layer of 50% Ta and 50% W, at 3.6×10¹⁴ cations/cm²", "family": "thinner and thicker dipole layers between amorphous silica and largely crystalline hafnia", "design": {"dopant": "W", "codopant": "Ta", "share": 50, "cations": 4}, "added_cations_1e14_per_cm2": {"Ta": 1.81, "W": 1.81}, "method": "Learned potentials made this structure. NEP89 quenched the two films, and PET-MAD relaxed them, and then, with every mass set to 25 u, melted the middle of the stack at 5000 K, held it at 3200 K for 4.5 ps, cooled it to 1400 K in 9 ps and then to 100 K, and relaxed it. r²SCAN at 500 eV (PAW, Γ point, dipole correction) then relaxed it for up to 12 steps, towards 0.12 eV/Å. Atoms tagged 0 stayed where the potentials put them, and those tagged 2 moved as one body. The undoped stacks' and crystalline oxides' values were calculated beforehand in the DFT code, with the same PAW files. A threshold shift is the vacuum step of a blank, which is the same stack with a layer of HfO₂, less this stack's. The blank's layer has as many cations as this one. What HSE06 adds to the blank is taken from a blank with eight. No cell was tested for whether bonds still join the silica to the hafnia.", "check_against_measurements": "At this dose the method failed its check. With La, Al and Y, mean shifts from the blank were 0.165 V off, where predicting no shift gives 0.166, though the three came out in the measured order. From the stack with no layer, which wasn't the check's zero, they were 0.05 V off. The measured values were interpolated or scaled from other doses, and the other elements and quantities are unchecked at this one. Measured with Ta alone, in other stacks: about +0.1 V from a cap of unknown dose (Sato et al., VLSI Symposium 2008). No measured shift was compared for W.", "limits": "There is no silicon channel, gate metal or fixed charge, and the layer was put at the interface by hand. The potentials have no explicit long-range electrostatics. PET-MAD's energies favour large dipoles more than r²SCAN's do, so it probably exaggerates differences between layers. The slab's free faces can set its gap. The melt's height is fixed by an assumed volume for each oxide, which the added thickness mostly repeats.", "note": "This is one small glass. Its step scatters from glass to glass by 0.6 to 1.2 V, depending on the layer, so only the mean of many is a prediction. A state's shares are as the DFT code divides it among the atoms, and another division would give other shares.", "zero_of_the_shifts": "The blank only adds HfO₂ to HfO₂, which should shift nothing, yet its vacuum step lies 0.21 ± 0.05 V from that of the stack with no layer, for an unknown cause. So the zero of these shifts is unsure by about that much, and those from the blank were mostly more negative than the measured ones. This layer's mean shift is negative from the blank and positive from the stack with no layer, so the calculation doesn't show which way it moves a threshold.", "threshold_shift_of_all_cells_V": {"mean": -0.165, "standard_error": 0.078, "cells": 126, "mean_from_the_stack_with_no_layer": 0.047}, "r2SCAN": {"vacuum_step_hafnia_less_silica_eV": -0.893, "slab_gap_eV": 2.602, "highest_filled_state_shares": {"O": 0.96, "Si": 0.0, "Hf": 0.04, "W": 0.0, "Ta": 0.0}, "lowest_empty_state_shares": {"O": 0.38, "Si": 0.01, "Hf": 0.02, "W": 0.5, "Ta": 0.09}, "threshold_shift_V": -0.379, "largest_force_left_eV_per_angstrom": 0.066, "dopants": {"Ta": {"effective_coordination_number": 5.94, "oxygen_bond_angstrom": 2.001, "share_of_its_oxygens_on_Si": 0.23, "share_of_its_oxygens_on_Hf": 0.69}, "W": {"effective_coordination_number": 4.46, "oxygen_bond_angstrom": 1.832, "share_of_its_oxygens_on_Si": 0.2, "share_of_its_oxygens_on_Hf": 0.6}}, "Si_O_Si_bridges": 43, "oxygens_on_one_Si": 10, "O_O_bonds": 0}, "structure_from_the_learned_potentials": {"cell_angstrom": [10.5, 10.5, 29.0], "elements": "O Si O O O Si Si Si Si O O Si O O O O Si O O O O O O Si O Si O O O O O Si O O O O Si O O Si O O Si O Si Si O O O Si Si Si Si O Si Si O Si O O O Si Si O O O O O O O O O O Hf O O O Hf Hf Hf O O O Hf O O O O Hf Hf Hf Hf O Hf Hf O O O O O Hf Hf O O O Hf Hf Hf O O O O O O O Hf O O O O O O O Hf O O Hf Hf Hf O O Hf O O O O Hf O O O O O O Hf O O O O O O O O W W Ta O O Ta O", "tags": "100111011111110000011000110101110111101010111000010100011101000001110001222211122121211111112122112221212221222211121112211212122111221122112212111111111111111", "positions_angstrom": [[3.228, 10.359, 10.187], [4.524, 10.298, 6.139], [1.972, 4.996, 6.685], [5.366, 9.076, 9.879], [3.275, 4.833, 12.688], [4.081, 3.47, 12.372], [3.104, 3.962, 7.256], [2.006, 8.429, 13.863], [6.235, 9.151, 11.223], [2.671, 8.911, 12.463], [1.15, 8.774, 10.259], [1.73, 1.701, 12.761], [3.33, 2.108, 12.901], [9.725, 4.345, 11.161], [4.598, 0.019, 7.777], [3.506, 0.895, 5.476], [0.924, 6.164, 7.15], [7.426, 4.479, 6.532], [9.435, 8.549, 8.849], [0.73, 5.446, 13.025], [6.777, 0.171, 11.293], [1.912, 10.171, 7.081], [0.801, 6.593, 8.72], [9.848, 1.529, 6.484], [2.274, 9.46, 15.14], [6.217, 7.668, 13.601], [3.828, 8.836, 5.915], [7.81, 2.569, 10.64], [4.62, 3.964, 6.588], [2.162, 4.332, 14.975], [5.032, 6.038, 10.221], [0.031, 7.684, 9.772], [3.237, 8.404, 8.434], [5.277, 10.412, 15.535], [7.852, 7.738, 13.605], [2.538, 6.928, 14.208], [2.09, 9.709, 11.145], [7.57, 10.186, 7.733], [9.627, 3.492, 13.678], [2.565, 8.672, 6.959], [10.101, 2.186, 16.175], [9.697, 3.078, 6.89], [0.029, 4.028, 12.487], [5.631, 8.924, 12.709], [6.317, 6.335, 11.182], [2.15, 1.126, 6.359], [9.974, 0.565, 7.797], [9.91, 5.659, 6.767], [6.497, 2.114, 7.12], [4.706, 4.576, 9.605], [7.138, 0.727, 6.549], [8.11, 1.062, 11.153], [8.919, 4.444, 7.238], [8.658, 4.427, 8.857], [4.135, 9.626, 9.062], [8.348, 4.078, 10.376], [7.074, 7.76, 10.924], [2.232, 5.4, 13.792], [6.092, 4.233, 8.735], [1.366, 0.502, 11.767], [2.488, 2.455, 7.255], [8.942, 10.105, 8.615], [6.124, 3.7, 7.191], [1.508, 7.546, 6.476], [8.492, 1.073, 5.704], [7.329, 5.109, 11.05], [8.976, 0.273, 10.072], [9.909, 7.137, 11.186], [3.309, 4.565, 8.721], [6.03, 0.002, 5.603], [0.724, 1.404, 5.626], [4.519, 3.489, 10.823], [3.575, 2.775, 21.706], [5.325, 3.892, 21.987], [0.078, 5.302, 21.505], [5.318, 5.263, 23.456], [5.496, 7.578, 14.999], [7.053, 0.259, 19.377], [7.024, 3.859, 19.115], [7.078, 1.309, 23.097], [7.076, 0.052, 21.515], [10.498, 4.713, 17.641], [1.824, 0.013, 23.469], [3.362, 3.291, 16.157], [7.072, 8.026, 21.698], [10.471, 9.518, 17.469], [6.417, 1.996, 18.884], [9.536, 10.485, 15.118], [5.543, 6.636, 16.752], [3.675, 8.601, 19.072], [0.34, 5.674, 19.437], [9.625, 7.036, 13.254], [3.563, 5.303, 21.506], [9.915, 2.799, 18.152], [8.829, 3.891, 21.99], [8.822, 5.265, 23.457], [1.85, 9.331, 19.825], [4.571, 6.729, 18.653], [8.83, 0.013, 23.467], [5.326, 0.014, 23.47], [5.323, 9.144, 21.997], [0.732, 0.504, 16.171], [3.572, 0.051, 21.513], [7.599, 7.265, 16.609], [0.078, 2.776, 21.708], [3.569, 6.554, 23.091], [1.826, 3.893, 21.994], [0.162, 10.406, 19.384], [0.077, 0.053, 21.509], [0.071, 8.027, 21.701], [5.329, 2.456, 23.517], [1.818, 7.706, 23.52], [9.007, 1.233, 19.177], [3.94, 8.289, 16.939], [8.982, 3.986, 19.811], [3.576, 1.306, 23.097], [7.374, 4.916, 15.233], [9.61, 6.122, 15.247], [7.164, 9.755, 17.715], [1.828, 2.455, 23.524], [5.323, 7.703, 23.519], [0.402, 8.393, 13.706], [6.768, 5.387, 17.839], [7.07, 6.556, 23.086], [8.905, 9.223, 19.725], [7.068, 5.302, 21.501], [3.476, 5.162, 19.405], [8.823, 9.144, 21.993], [0.077, 1.304, 23.097], [0.911, 1.425, 14.126], [3.192, 3.996, 17.853], [8.686, 8.564, 17.726], [7.079, 2.777, 21.703], [8.819, 7.706, 23.518], [8.239, 3.578, 17.319], [1.653, 4.163, 19.898], [1.821, 9.144, 21.994], [3.571, 8.026, 21.707], [5.452, 3.525, 13.311], [0.925, 1.322, 18.154], [1.822, 5.264, 23.467], [8.826, 2.456, 23.524], [2.757, 1.256, 16.077], [0.071, 6.558, 23.091], [7.462, 2.242, 14.759], [3.813, 10.454, 18.062], [1.195, 3.04, 12.042], [5.262, 2.504, 16.062], [4.85, 4.894, 15.744], [8.872, 1.087, 12.571], [5.206, 4.184, 19.911], [9.321, 6.714, 18.37], [6.209, 3.587, 14.974], [3.811, 10.076, 16.297], [9.248, 1.662, 14.343], [5.372, 9.294, 19.869], [2.013, 6.702, 19.26], [8.712, 5.529, 16.777], [5.818, 6.342, 12.72]]}, "structure_after_r2SCAN": {"cell_angstrom": [10.5, 10.5, 29.0], "elements": "O Si O O O Si Si Si Si O O Si O O O O Si O O O O O O Si O Si O O O O O Si O O O O Si O O Si O O Si O Si Si O O O Si Si Si Si O Si Si O Si O O O Si Si O O O O O O O O O O Hf O O O Hf Hf Hf O O O Hf O O O O Hf Hf Hf Hf O Hf Hf O O O O O Hf Hf O O O Hf Hf Hf O O O O O O O Hf O O O O O O O Hf O O Hf Hf Hf O O Hf O O O O Hf O O O O O O Hf O O O O O O O O W W Ta O O Ta O", "tags": "100111011111110000011000110101110111101010111000010100011101000001110001222211122121211111112122112221212221222211121112211212122111221122112212111111111111111", "positions_angstrom": [[3.231, 10.408, 10.138], [4.524, 10.298, 6.139], [1.972, 4.996, 6.685], [5.36, 9.067, 9.869], [3.352, 4.879, 12.638], [4.144, 3.499, 12.348], [3.104, 3.962, 7.256], [2.081, 8.5, 13.801], [6.266, 9.175, 11.18], [2.72, 8.976, 12.387], [1.15, 8.821, 10.217], [1.779, 1.761, 12.684], [3.378, 2.138, 12.849], [9.756, 4.406, 11.138], [4.598, 0.019, 7.777], [3.506, 0.895, 5.476], [0.924, 6.164, 7.15], [7.426, 4.479, 6.532], [9.435, 8.549, 8.849], [0.81, 5.506, 12.963], [6.801, 0.196, 11.214], [1.912, 10.171, 7.081], [0.801, 6.593, 8.72], [9.848, 1.529, 6.484], [2.38, 9.546, 15.045], [6.302, 7.749, 13.563], [3.828, 8.836, 5.915], [7.856, 2.588, 10.629], [4.62, 3.964, 6.588], [2.257, 4.416, 14.926], [5.039, 6.044, 10.232], [0.048, 7.705, 9.754], [3.237, 8.404, 8.434], [5.392, 10.5, 15.468], [7.931, 7.849, 13.551], [2.622, 6.999, 14.134], [2.092, 9.763, 11.093], [7.57, 10.186, 7.733], [9.725, 3.539, 13.628], [2.565, 8.672, 6.959], [10.198, 2.293, 16.098], [9.697, 3.078, 6.89], [0.108, 4.09, 12.432], [5.673, 8.973, 12.667], [6.341, 6.357, 11.17], [2.15, 1.126, 6.359], [9.974, 0.565, 7.797], [9.91, 5.659, 6.767], [6.497, 2.114, 7.12], [4.714, 4.587, 9.598], [7.138, 0.727, 6.549], [8.142, 1.079, 11.129], [8.919, 4.444, 7.238], [8.658, 4.427, 8.857], [4.135, 9.626, 9.062], [8.372, 4.102, 10.381], [7.098, 7.777, 10.875], [2.31, 5.47, 13.73], [6.092, 4.233, 8.735], [1.379, 0.567, 11.696], [2.488, 2.455, 7.255], [8.942, 10.105, 8.615], [6.124, 3.7, 7.191], [1.508, 7.546, 6.476], [8.492, 1.073, 5.704], [7.336, 5.115, 11.053], [9.02, 0.276, 10.068], [9.942, 7.163, 11.163], [3.309, 4.565, 8.721], [6.03, 0.002, 5.603], [0.724, 1.404, 5.626], [4.553, 3.483, 10.794], [3.7, 2.967, 21.586], [5.45, 4.084, 21.867], [0.204, 5.494, 21.385], [5.444, 5.454, 23.336], [5.594, 7.692, 14.967], [7.177, 0.383, 19.256], [7.145, 3.96, 19.031], [7.203, 1.5, 22.977], [7.201, 0.244, 21.395], [10.608, 4.867, 17.539], [1.949, 0.204, 23.349], [3.481, 3.383, 16.09], [7.198, 8.218, 21.578], [10.631, 9.639, 17.386], [6.522, 2.113, 18.792], [9.626, 10.561, 15.102], [5.657, 6.732, 16.689], [3.783, 8.743, 18.986], [0.466, 5.858, 19.326], [9.694, 7.11, 13.219], [3.689, 5.494, 21.386], [10.052, 2.947, 18.065], [8.954, 4.082, 21.87], [8.947, 5.457, 23.337], [1.968, 9.492, 19.723], [4.707, 6.865, 18.569], [8.956, 0.205, 23.347], [5.451, 0.205, 23.35], [5.448, 9.335, 21.877], [0.85, 0.635, 16.101], [3.697, 0.243, 21.393], [7.702, 7.378, 16.536], [0.203, 2.967, 21.588], [3.694, 6.746, 22.971], [1.951, 4.085, 21.874], [0.282, 10.556, 19.277], [0.202, 0.245, 21.389], [0.197, 8.219, 21.581], [5.454, 2.647, 23.397], [1.943, 7.898, 23.4], [9.137, 1.402, 19.087], [4.013, 8.396, 16.854], [9.106, 4.156, 19.703], [3.702, 1.498, 22.977], [7.492, 5.021, 15.142], [9.724, 6.234, 15.176], [7.327, 9.924, 17.57], [1.953, 2.647, 23.404], [5.448, 7.895, 23.399], [0.477, 8.463, 13.648], [6.892, 5.485, 17.739], [7.196, 6.748, 22.966], [9.014, 9.383, 19.597], [7.193, 5.493, 21.381], [3.602, 5.302, 19.296], [8.949, 9.335, 21.873], [0.203, 1.496, 22.977], [0.974, 1.485, 14.05], [3.305, 4.096, 17.772], [8.82, 8.714, 17.589], [7.205, 2.968, 21.583], [8.944, 7.897, 23.398], [8.362, 3.696, 17.23], [1.759, 4.339, 19.777], [1.946, 9.335, 21.874], [3.696, 8.218, 21.587], [5.515, 3.549, 13.272], [1.058, 1.474, 18.064], [1.947, 5.455, 23.348], [8.952, 2.648, 23.404], [2.873, 1.36, 15.961], [0.196, 6.749, 22.971], [7.551, 2.332, 14.723], [3.895, 10.585, 17.972], [1.268, 3.108, 11.958], [5.387, 2.626, 16.047], [4.964, 4.998, 15.662], [8.893, 1.103, 12.551], [5.331, 4.338, 19.792], [9.433, 6.864, 18.276], [6.313, 3.691, 14.923], [3.914, 10.171, 16.213], [9.312, 1.72, 14.299], [5.501, 9.45, 19.744], [2.149, 6.87, 19.142], [8.822, 5.645, 16.708], [5.896, 6.398, 12.722]]}, "run_times": ["melt and quench of 2 cells with the learned potential PET-MAD, 64 runs (159 atoms): 2,509 to 5,052 s each on 4 vCPUs (AMD EPYC, Intel Xeon).", "r²SCAN relaxation, 128 runs (159 atoms): 104 to 680 s each on 16 vCPUs (AMD EPYC, Intel Xeon).", "HSE06 single point, 4 runs (159 atoms): 399 to 726 s each on 16 vCPUs (AMD EPYC)."]}